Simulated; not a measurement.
{"formula": "Y3Pd2Sn3", "space_group": "P-62m", "property": "electric field gradients and quadrupole couplings", "method": {"name": "r²SCAN", "program": "our DFT code", "known_error": "In our tests on 74 crystals, 83 quadrupole couplings of various elements lay typically 10% from the measured ones, and within 25% four times in five, though small ones can be far off."}, "notes": ["The gradients are for atoms at rest. Vzz is the tensor's principal value of largest size. A coupling is the size of eQVzz/h, for the isotope's tabulated quadrupole moment Q (Stone, IAEA, INDC(NDS)-0833, 2021).", "Spin–orbit coupling is left out, which can move the gradients at and beside Sn. In our tests it moved some heavy elements' by next to nothing, and Bi's in Bi₂Se₃ by over half.", "The gradient at Pd is what is left of large parts that cancel. In our repeats of gradients over 0.3 × 10²¹ V/m² that passed our other checks, our DFT code's and VASP's sizes differed by over a quarter at 3 of 36 sites of Pd and 12 of 55 of Pt."], "caution": "Some of these results are doubtful; see the notes after them.", "structure": {"cell": {"a": 7.613, "c": 3.747}, "sites": [["Y", "3f", 0.399, 0, 0], ["Pd", "2d", "1/3", "2/3", 0.5], ["Sn", "3g", 0.7471, 0, 0.5]], "relaxed_in": "r²SCAN", "starting_structure": "a calculated one from the Alexandria database"}, "values": {"sites": {"Y": {"Vzz_1e21_V_per_m2": 4.24, "asymmetry": 0.69}, "Pd": {"Vzz_1e21_V_per_m2": 8.43, "asymmetry": 0.0, "Vzz_axis": "along c", "isotope": "105Pd", "quadrupole_coupling_size_MHz": 135, "highest_NQR_line_MHz": 40.4}, "Sn": {"Vzz_1e21_V_per_m2": -11.3, "asymmetry": 0.31}}}, "ground_state": {"method": "r²SCAN", "program": "our DFT code", "energy_above_hull_meV_per_atom": 77, "magnetic_order": "none"}, "notes_on_the_results": {"notes": ["By Löwdin's projections, Pd's d orbitals hold 9.32 electrons, and dxy + dx²−y² − (dxz + dyz)/2 − dz² is −0.02, with z along the axis of Vzz. These counts move charge from anions to cations, so they compare only between sites with like neighbours, and to about 0.03 electron. A positive imbalance makes Vzz more positive, but uneven p orbitals, which aren't counted, often outweigh it.", "At Y and Sn, a coarser mesh of k-points may change the gradient by up to a quarter, or by 0.04 × 10²¹ V/m² where it is small.", "The remaining notes are on the crystal's structure and ground state.", "Another structure of this formula, one built by analogy with a form of Y₃Pd₂Si₃, in space group Cmcm, lies 70 meV per atom below the crystal."]}, "run_times": {"this_property": ["Our DFT code, r²SCAN single point with electric field gradients (8 atoms, 2,662 k-points): 28 s on 16 vCPUs (Intel Xeon).", "Our DFT code, r²SCAN single point with electric field gradients (8 atoms, 1,377 k-points): 59 s on 4 vCPUs (Intel Xeon).", "Our DFT code, r²SCAN single point (8 atoms, 637 k-points): 41 s on 4 vCPUs (Intel Xeon).", "Together these used 14 vCPU-minutes."]}}